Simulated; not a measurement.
{"formula": "AgCrSe2", "space_group": "R3m", "property": "orbital make-up of the electronic states", "method": {"name": "r²SCAN, with Löwdin's projections of the states", "program": "our DFT code", "known_error": "In our tests on 61 crystals, our DFT code and VASP agreed within 0.05 eV on a centre and 1 point on a share nine times in ten, but another choice of orbitals often changes a share by 10 to 60% of itself, and typically moves a centre by 0.1 eV, or by 0.3 for an early metal's d and 0.7 for a metal's p."}, "notes": ["Our DFT code projects the states on free atoms' orbitals, made orthogonal by Löwdin's method, and our own script averages over energy, so counts and shares are approximate.", "A shell's centre is the mean energy of the middle 80% of its filled states, over all its element's atoms, and its marks are the means around their 10% and 90% points. Its count includes its share of the bonds, so a formally empty shell has one too.", "Energies are from the valence-band top, and states are counted down to −12 eV, or −17 for Cr 3d and Se 4p. A shell may have gaps between its marks, so its centre is a mean and needn't be a level. Weight in a distant band can pull a mark far out, and the centre too.", "The shares of the highest filled and the lowest empty state are means over any states that are degenerate with them. Those within 0.3 eV can differ, since a flatter band nearby can outweigh that state.", "The rest of the states lies in shells that aren't named, such as most elements' outer s, or in no orbital, as between the atoms. Most metals' empty p shells aren't projected on, so their neighbours' counts and shares take in part of that weight.", "These states are calculated without spin–orbit coupling, which would split Se 4p.", "The remaining notes are on the crystal's structure and ground state.", "r²SCAN can choose the wrong magnetic order, or give one to a crystal that really has none."], "caution": "The crystal's structure or ground state is in some doubt; see the notes after the results.", "structure": {"cell": {"a": 3.73, "c": 21.102}, "sites": [["Ag", "3a", 0, 0, 0], ["Cr", "3a", 0, 0, 0.151], ["Se", "3a", 0, 0, 0.4169], ["Se", "3a", 0, 0, 0.8801]], "relaxed_in": "r²SCAN", "starting_structure": "a measured one from the Crystallography Open Database"}, "values": {"filled_shells": {"Ag 4d": {"electrons_per_atom": 9.8, "centre_eV": -3.82, "lower_mark_eV": -4.9, "upper_mark_eV": -2.3}, "Cr 3d": {"electrons_per_atom": 4.7, "centre_eV": -2.3, "lower_mark_eV": -4.9, "upper_mark_eV": -1.1}, "Se 4p": {"electrons_per_atom": 4.7, "centre_eV": -3.15, "lower_mark_eV": -5.3, "upper_mark_eV": -1.0}}, "shares_within_0.3_eV_of_the_valence_band_top_percent": {"Se 4p": 82, "Cr 3d": 8, "Ag 4d": 7, "the rest": 2}, "shares_within_0.3_eV_of_the_conduction_band_bottom_percent": {"Cr 3d": 53, "Se 4p": 26, "Ag 4d": 2, "the rest": 20}, "shares_of_the_highest_filled_state_percent": {"Se 4p": 90, "Ag 4d": 8, "the rest": 1}, "shares_of_the_lowest_empty_state_percent": {"Cr 3d": 59, "Se 4p": 16, "Ag 4d": 1, "the rest": 24}}, "ground_state": {"method": "r²SCAN", "program": "our DFT code", "energy_above_hull_meV_per_atom": 0, "magnetic_order": "antiferromagnetic"}, "notes_on_the_results": {"notes": ["The remaining notes are on the crystal's structure and ground state.", "Learned potentials relaxed some other structures of this formula and put them higher, and DFT didn't calculate them, so one may still be lower.", "Without a U, the gap in r²SCAN of a compound with moments on an open d shell can be several times too narrow."]}, "run_times": {"this_property": ["Our DFT code, r²SCAN single point with density of states (8 atoms, 9×9×9 k-mesh, 17×17×17 k-mesh for the density of states, spin-polarised): 91 s on 16 vCPUs (Intel Xeon)."]}}